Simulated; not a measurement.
{"formula": "C10H10CuN2O4", "space_group": "P-1", "property": "relaxed structure and formation energy", "method": {"name": "r²SCAN+rVV10", "program": "dft", "known_error": "On molecular and organic crystals with hydrogen in our tests, none with a Hubbard U, it put 14 formation energies 0.1 eV per atom below their measured enthalpies, and made volumes 5% too small, on average. Its competing phases and elements may have used any of our builds. Put on one zero, their energies agreed within 0.13 meV per atom in nine of ten, but about one magnetic run in fifty ended in another state."}, "notes": ["The hull is built from a list of measured and predicted phases of these elements, in the same method. Most of those were relaxed by a learned potential and then loosely by DFT, which in a few left the potential's cell as it was.", "In our tests the cohesive energies of 22 transition metals missed by 0.4 eV per atom on average, and a compound carries its elements' errors in proportion.", "The formation energy leaves out zero-point energy, which matters with so much hydrogen.", "The cohesive energy is relative to free atoms, and not to free molecules.", "An organic compound can lie far above the hull and still keep, since its bonds change only over high barriers.", "The groups are judged by their atoms' distances, and leave out bonds to metals.", "A label such as N1 counts that element's sites, in the structure's order.", "The formation energy is relative to N₂ molecules, H₂ molecules, fcc Cu, graphite and O₂ molecules.", "Our list of phases has no other structure of this formula, so none was compared.", "r²SCAN binds monovalent Cu in oxides too weakly against divalent Cu and the metal, by about 0.1 eV for each Cu atom in our test against measurement. So it makes Cu₂O unstable against CuO and Cu, though the real one is stable.", "Without a U, the gap in r²SCAN+rVV10 of a compound with moments on an open d shell can be several times too narrow.", "r²SCAN+rVV10 can choose the wrong magnetic order, or give one to a crystal that really has none."], "caution": "Some of these results are doubtful; see the notes after them.", "values": {"formation_energy_eV_per_atom": -0.306, "energy_above_hull_meV_per_atom": 233, "cohesive_energy_eV_per_atom": 4.96, "band_gap_eV": 1.52, "gap_is_direct": true, "least_direct_gap_eV": 1.52, "density_g_per_cm3": 1.77, "volume_Å3_per_atom": 9.94, "magnetic_order": "antiferromagnetic", "kind_of_order_is_decided_in_this_method": true, "net_moment_μB_per_formula_unit": 0.0, "covalent_groups_of_non_metals_per_formula_unit": {"C6H4N2": 1, "C2H3O2": 2}, "dimensions_of_bonding": 0, "is_polar": false, "nearest_neighbours_Å": {"H–C": 1.08, "N–C": 1.16, "C–O": 1.26, "C–C": 1.38, "Cu–O": 1.97}, "neighbours": {"N1": "2 C at 1.34 Å (119° apart) and 1 Cu at 2.18 Å", "N2": "1 C at 1.16 Å", "H1, H2, H3, H4, H5, H6, H7, H8, H9 and H10": "1 C at 1.08 to 1.09 Å", "Cu": "4 O at 1.97 Å, 1 N at 2.18 Å and 1 Cu at 2.52 Å [CuO₄N square pyramid]", "C1 and C7": "1 H at 1.08 to 1.09 Å, 1 N at 1.34 Å and 1 C at 1.38 to 1.39 Å (N–C–C 123°)", "C2 and C9": "1 H at 1.08 Å and 2 C at 1.38 to 1.40 Å (C–C–C 118°)", "C3 and C8": "2 O at 1.26 to 1.27 Å (125 to 126° apart) and 1 C at 1.50 Å", "C4": "3 C (1 at 1.39, 1 at 1.40 and 1 at 1.42 Å)", "C5 and C10": "3 H at 1.09 Å and 1 C at 1.50 Å", "C6": "1 N at 1.16 Å and 1 C at 1.42 Å (N–C–C 177°)", "O1, O2, O3 and O4": "1 C at 1.26 to 1.27 Å and 1 Cu at 1.97 Å (C–O–Cu 118 to 124°)"}, "lowest_mixture_of_other_formulas": [{"formula": "(NH4)2CO3·H2O", "space_group": "Pnma", "share_of_atoms": 0.63, "formation_energy_eV_per_atom": -0.855, "structure_is_from": "OQMD"}, {"formula": "C", "share_of_atoms": 0.333}, {"formula": "Cu", "share_of_atoms": 0.037}], "energy_above_that_mixture_meV_per_atom": 233}, "structure": {"cell": {"a": 7.53, "b": 8.124, "c": 9.606, "alpha": 98.5, "beta": 111.82, "gamma": 92.07}, "sites": [["N", "2i", 0.1221, 0.1378, 0.2233], ["N", "2i", 0.2711, 0.4966, 0.8495], ["H", "2i", 0.0979, 0.7065, 0.0969], ["H", "2i", 0.1097, 0.4735, 0.3558], ["H", "2i", 0.163, 0.8667, 0.9128], ["H", "2i", 0.2653, 0.5062, 0.5484], ["H", "2i", 0.3437, 0.576, 0.4094], ["H", "2i", 0.4123, 0.1556, 0.3508], ["H", "2i", 0.3669, 0.8522, 0.2484], ["H", "2i", 0.4401, 0.8204, 0.0888], ["H", "2i", 0.4612, 0.6656, 0.2053], ["H", "2i", 0.5051, 0.3157, 0.1798], ["Cu", "2i", 0.0363, 0.0404, 0.3909], ["C", "2i", 0.018, 0.8236, 0.8978], ["C", "2i", 0.0172, 0.266, 1.0019], ["C", "2i", 0.142, 0.7243, 0.4649], ["C", "2i", 0.2078, 0.3173, 0.0296], ["C", "2i", 0.2234, 0.5601, 0.4449], ["C", "2i", 0.2457, 0.4141, 0.9298], ["C", "2i", 0.3047, 0.1874, 0.2492], ["C", "2i", 0.3303, 0.1258, 0.6904], ["C", "2i", 0.3559, 0.2768, 0.1554], ["C", "2i", 0.4709, 0.7997, 0.2045], ["O", "2i", 0.0822, 0.754, 0.5716], ["O", "2i", 0.1366, 0.8207, 0.3712], ["O", "2i", 0.2232, 0.0616, 0.7472], ["O", "2i", 0.2854, 0.1336, 0.5514]], "relaxed_in": "r²SCAN+rVV10", "before_relaxation": {"source": "a measured one from the Crystallography Open Database", "space_group": "P-1", "cell": {"a": 7.734, "b": 8.432, "c": 9.782, "alpha": 95.88, "beta": 112.78, "gamma": 92.09}, "sites": [["N", "2i", 0.1225, 0.1547, 0.23], ["N", "2i", 0.2778, 0.4892, 0.8507], ["H", "2i", 0.074, 0.72, 0.089], ["H", "2i", 0.115, 0.51, 0.376], ["H", "2i", 0.126, 0.846, 0.917], ["H", "2i", 0.269, 0.542, 0.52], ["H", "2i", 0.277, 0.582, 0.393], ["H", "2i", 0.39, 0.179, 0.344], ["H", "2i", 0.395, 0.86, 0.233], ["H", "2i", 0.452, 0.872, 0.123], ["H", "2i", 0.465, 0.728, 0.158], ["H", "2i", 0.475, 0.317, 0.188], ["Cu", "2i", 0.0417, 0.0482, 0.3935], ["C", "2i", 0.0101, 0.8176, 0.8979], ["C", "2i", 0.0247, 0.2634, 0.9987], ["C", "2i", 0.1325, 0.7361, 0.4596], ["C", "2i", 0.2072, 0.3212, 0.0318], ["C", "2i", 0.2085, 0.5786, 0.4401], ["C", "2i", 0.2479, 0.4132, 0.9294], ["C", "2i", 0.2985, 0.2101, 0.2596], ["C", "2i", 0.3227, 0.1026, 0.6931], ["C", "2i", 0.3475, 0.2931, 0.1642], ["C", "2i", 0.482, 0.8386, 0.1977], ["O", "2i", 0.0692, 0.7579, 0.5595], ["O", "2i", 0.1342, 0.8361, 0.3737], ["O", "2i", 0.213, 0.041, 0.7433], ["O", "2i", 0.283, 0.12, 0.5594]]}}, "measured": ["The calculation began from the structure of COD 2012233 (Das and Barman, Acta Crystallographica C, 2001, doi:10.1107/S0108270101009052)."], "notes_on_the_results": {"notes": ["DFT reaches this structure both by itself and after a learned potential has taken the relaxation's first steps. No distortion of lower symmetry was looked for, except any that an order of spins or orbitals brings, so the crystal may be unstable against one.", "Some of its opposed spins lie within one molecule or ion, so they may only be paired there, with no long-range order.", "Its volume ends 8% smaller than in the measured structure from which it began. The calculation leaves out thermal and zero-point expansion.", "The strongest bonds, judged by their lengths, form separate Cu₂C₂₀O₈N₄H₂₀ groups, and the shortest contact between those is H–H at 2.18 Å. Between atoms other than H it is C–O at 3.09 Å.", "The band gap is direct, at the zone-boundary point k = (0.5, 0.5, −0.5). The conduction bands are as low at the zone-boundary point k = (0.5, −0.5, 0), to within 0.01 eV. Here k is in the reciprocal axes of the conventional cell."]}, "run_times": {"relaxation_and_ground_state": ["The learned potential PET-MAD, first guess at the structure, which DFT may not use (54 atoms): 36 s on 4 vCPUs (AMD EPYC).", "r²SCAN+rVV10 single point, 24 runs: from 6 s (54 atoms, 12 k-points, spin-polarised, light settings) to 29 s (108 atoms, 9 k-points, spin-polarised, light settings) on 16 vCPUs, summing to 5.3 min.", "r²SCAN+rVV10 relaxation, 5 runs (54 atoms, spin-polarised): from 34 s to 2.0 min (both of those: 80 k-points, 2 steps) on 16 vCPUs, summing to 6.0 min.", "r²SCAN+rVV10 single point with band energies, 2 runs (54 atoms, 80 k-points, spin-polarised): 85 s (bands at 45 k-points) and 1.9 min (bands at 86 k-points) on 16 vCPUs (AMD EPYC).", "Together these used 3.9 vCPU-hours."]}}